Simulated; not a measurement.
{"formula": "BaAgCu2Cl6", "space_group": "P-1", "property": "magnetic ground state among collinear orders", "method": {"name": "r²SCAN+U+rVV10 (U = 3 eV on Cu)", "program": "dft", "known_error": "It can choose the wrong order, or give one to a crystal that really has none, and on three antiferromagnets of divalent Cu in our tests, r²SCAN with a U made the strongest coupling 1.3 to 1.9 times the measured one. Its competing phases and elements may have used any of our builds. Put on one zero, their energies agreed within 0.13 meV per atom in nine of ten, but about one magnetic run in fifty ended in another state."}, "notes": ["The moments are spins alone, and a site's is that within a sphere whose radius is about 0.4 of its atom's shortest bond.", "A label such as Cl1 counts that element's sites, in the structure's order."], "caution": "Some of these results are doubtful; see the notes after them.", "structure": {"cell": {"a": 6.55, "b": 6.921, "c": 7.265, "alpha": 92.66, "beta": 113.43, "gamma": 115.25}, "sites": [["Ag", "1a", 0, 0, 0], ["Ba", "1g", 0, 0.5, 0.5], ["Cu", "2i", 0.4963, 0.2626, 0.7731], ["Cl", "2i", 0.1893, 0.7839, 0.2323], ["Cl", "2i", 0.1905, 0.956, 0.7664], ["Cl", "2i", 0.4542, 0.404, 0.2335]], "relaxed_in": "r²SCAN+U+rVV10 (U = 3 eV on Cu)", "starting_structure": "a calculated one from the Alexandria database"}, "values": {"magnetic_order": "ferromagnetic", "kind_of_order_is_decided_in_this_method": false, "net_moment_μB_per_formula_unit": 1.0, "magnetisation_T": 0.044, "site_moments_μB": {"Ag": 0.18, "Cu": 0.22, "Cl1": 0.06, "Cl2": 0.06}, "spin_polarisation_at_fermi_level_percent": -99, "whole_band_gap_of_the_insulating_spin_eV": 3.55, "list_of_orders": [{"order": "parallel spins", "energy_meV_per_magnetic_atom": 0}, {"order": "spins opposed in none of the Ag–Cu pairs at 4.22 Å, none of the Cu–Cu pairs at 4.92 Å and all of the Ag–Cu pairs at 5.00 Å", "energy_meV_per_magnetic_atom": 0.4}, {"order": "spins opposed in 1/3 of the Ag–Cu pairs at 4.22 Å, 2/3 of the Cu–Cu pairs at 4.92 Å and none of the Ag–Cu pairs at 5.00 Å", "energy_meV_per_magnetic_atom": 5.7}]}, "ground_state": {"method": "r²SCAN+U+rVV10", "program": "dft", "energy_above_hull_meV_per_atom": 116}, "notes_on_the_results": {"notes": ["By their coarse meshes of k-points, the list's energies can be several meV off.", "The polarisation is averaged over about 0.1 eV, and is negative since it favours the minority spin.", "The crystal's relaxation began in space group R-3 with 10 atoms in the primitive cell, and didn't keep that symmetry.", "The magnetic order is undecided, since the lowest states are too close to rank with confidence. One of them has opposed spins and no net moment, and the values are for another.", "This is the lowest state found from 15 collinear starts. The list's distances and energies, per Ag or Cu atom, are from rougher runs with fewer k-points, on the structure to which parallel spins first relaxed. With the two compared states relaxed and with the full k-points, the best other state (spins opposed in 2/3 of the Ag–Cu pairs at 4.22 Å, 2/3 of Cu–Cu at 4.92 Å and none of Ag–Cu at 5.00 Å) lies 0.5 meV per Ag or Cu atom higher. The list leaves out further states, from +6.8 up.", "Parallel spins gain 16.2 meV per Ag or Cu atom by a distortion that changes the crystal's symmetry, to which an opposed order led, and the comparison allows for that.", "The electrons with a U may settle in several states, and this is the lowest that a search found in this cell.", "It is a half-metal, with its gap in the majority spin.", "The crystal comes out as a metal with its U, which suits insulators: a U favours moments, and an order of charges or orbitals that would open a gap can be missed."]}}